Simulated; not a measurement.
{"property": "adsorption energy", "adsorbate": "HfCl4", "adsorbate_name": "hafnium tetrachloride", "adsorbate_formula": "Cl4Hf", "surface": "bare hexagonal La₂O₃(0001)", "series": ["Adsorption of compounds of Hf on bare hexagonal La₂O₃(0001), changing the ligands", "Adsorption of the compounds MCl4 on bare hexagonal La₂O₃(0001), changing the central atom M", "Adsorption of HfCl4 on bare oxides, changing the oxide", "Adsorption of HfCl4 on hexagonal La₂O₃(0001), changing how the surface is ended"], "definition": "The energy of the slab with one adsorbate, less those of the relaxed clean slab and the free adsorbate, so that a negative one means binding. It has no zero-point, thermal or spin–orbit term.", "method": "Plane-wave PAW DFT, with a dipole correction and Gaussian smearing of 0.01 eV, extrapolated to none. r²SCAN+rVV10 relaxed the slabs at a cutoff of 570 eV with the Γ point. rev-vdW-DF2, RPBE-D3, HSE06-D3 and ωB97M-V are self-consistent single points on those structures, at 510 eV (570 for ωB97M-V). D3 is the dftd3 library's, with zero damping for RPBE and Becke–Johnson damping for HSE06. The free adsorbate is in a box, at Γ. The DFT code's cutoffs are the middle of a smooth edge, and its single points have its search for lower electronic states. The slab's runs have no spin, and that with the adsorbate was tested for a magnetic state.", "slab": "The slab was cut from the bulk crystal, with 2 layers of five planes, of which the lowest is held. Its back is bare and relaxed. Its cell has 54 O and 36 La, and one adsorbate on one side, which is 0.83 per nm².", "search": "The learned potential PET-MAD with D3 and another learned potential proposed poses from 208 starts and 48 further moves. DFT took a few steps in 10 trials, and went on to relax 4. The search was for the whole molecule, and didn't look for its reactions, whose products may lie much lower. Starts were put in contact, so a barrier may lie between the gas and a structure here.", "known_errors": "Against 25 measured energies of small molecules on bare MgO, TiO₂ and ZnO, r²SCAN+rVV10 passed our check. It missed them by 0.12 eV on average (20% of their mean), always binding too strongly, and changes between like cases by 0.08 eV (23%). The other methods' errors in the energies were 9% in rev-vdW-DF2, 17% in RPBE-D3, 24% in HSE06-D3 and 19% in ωB97M-V. None of those adsorbates had Cl or Hf, so this case counts as unchecked. In 76 adsorptions of molecules on silicon and, less often, its oxide and nitride, mostly weak ones, the mean differences from our values corrected to CCSD(T) were 8% (0.05 eV) for r²SCAN+rVV10, 10% for rev-vdW-DF2, 12% for ωB97M-V, 15% for RPBE-D3 and 17% for HSE06-D3. In 70 random cases, two searches that were at least as thorough as this one differed by over 0.05 eV in five (by up to 1.2 eV, or about 50%), and in a sixth only one of them found a minimum with the molecule whole. So a lower structure is missed in a few per cent or more. In 25 cases, 1.3 to 2 times the area moved the energy by 0.02 eV on average (1%), and 0.19 at most. In 27 cases on nine crystalline faces, a slab half as thick again moved it by 0.01 eV on average (1%) and 0.08 at most, but on rutile TiO₂(110) the thickness moved it by up to 0.3 eV (12%).", "adsorption_energy_eV": {"r²SCAN+rVV10": -2.9, "rev-vdW-DF2": -2.43, "RPBE-D3": -2.16, "HSE06-D3": -3.36, "ωB97M-V": -2.97}, "agreement": "The 5 functionals agree on the sign. They span 1.20 eV, or 41% of r²SCAN+rVV10's value.", "log10_of_the_desorption_rate_per_s": {"about": "Only an estimate, which takes the binding energy for the barrier. Its prefactor of 1e16 per second is assumed, and could be off by two or three powers of ten. Each 0.1 eV of error in the energy is about another, and r²SCAN+rVV10 mostly binds too strongly, so the true rate is probably higher, and may lie outside the range. A reaction may come first.", "150 °C": {"r²SCAN+rVV10": -19, "range_over_the_functionals": [-24, -10]}, "300 °C": {"r²SCAN+rVV10": -10, "range_over_the_functionals": [-14, -3]}}, "in_r²SCAN+rVV10": {"geometry": {"about": "A bond here is a distance within 0.4 Å of the sum of two covalent radii, or 0.3 Å with H.", "binding": "Its Hf is bonded to 1 O of the surface; 2 of its Cl are each bonded to 1 La of the surface; 1 of its Cl is bonded to 2 La of the surface. Within the slab 1 La–O bond formed.", "bonds_to_the_surface": {"adsorbate Hf (which had bonds to 4 Cl) to surface O (which had bonds to 3 La)": {"ang": [1.89], "bond_index_ICOBI": [1.16]}, "adsorbate Cl (which had bonds to 1 Hf) to surface La (which had bonds to 6 O)": {"ang": [3.18, 3.2, 3.25, 3.32], "bond_index_ICOBI": [0.24, 0.22, 0.21, null]}}, "height_of_its_lowest_Cl_over_the_outermost_O_ang": 1.97, "its_most_changed_bonds_free_and_adsorbed_ang": {"Hf–Cl": [[2.3, 2.537], [2.3, 2.415], [2.3, 2.396], [2.3, 2.372]]}, "largest_move_in_the_slab_but_for_H_ang": {"O": 0.82}, "shortest_distance_to_its_periodic_images_ang": 7.16}, "parts_of_the_energy_eV": {"straining_the_slab": 1.33, "straining_the_adsorbate": 2.28, "joining_the_two_in_those_shapes": -6.51}, "rVV10's_term_within_the_whole_eV": -0.53, "bader_charges_e": {"net_on_the_adsorbate's_atoms": -0.31, "at_its_closest_bonds_before_and_after": {"adsorbate Hf (which had bonds to 4 Cl)": [2.39, 2.46], "surface O (which had bonds to 3 La)": [-1.38, -1.31], "adsorbate Cl (which had bonds to 1 Hf)": [-0.6, -0.68], "surface La (which had bonds to 6 O)": [2.09, 2.1]}}, "dipole_of_the_free_adsorbate_debye": 0.01, "shift_of_the_vacuum_level_on_adsorption_eV": 0.97, "vibrations": {"about": "Harmonic and unscaled. The slab is fixed but for atoms bonded to the adsorbate (unless 6.5 or more times as heavy as their partner), so some modes are partly the slab's. The zero-point change is with all of it fixed. The adsorbed list has only modes with over 12% of their kinetic energy on the adsorbate, so it may lack the Hf–O stretching against the surface, in which mostly the slab's lighter atom moves. Modes against the surface are rough, and those under 100 cm⁻¹ aren't listed.", "free_per_cm": [398, 396, 396, 383, 103, 103, 103, 103, 103], "adsorbed_per_cm": [353, 335, 310, 289, 249, 175, 154, 151, 147, 139, 136, 127, 120, 106, 101], "change_of_zero_point_energy_on_adsorption_eV": 0.02}, "other_relaxed_structures": [{"binding": "Its Hf is bonded to 1 O of the surface; 4 of its Cl are each bonded to 1 La of the surface.", "closest_bonds": ["adsorbate Hf (which had bonds to 4 Cl) to surface O (which had bonds to 3 La), 1.88 Å", "adsorbate Cl (which had bonds to 1 Hf) to surface La (which had bonds to 6 O), 3.23 Å"], "energy_from_the_same_zero_eV": -2.88}, {"binding": "Its Hf is bonded to 2 O of the surface; 2 of its Cl are each bonded to 2 La of the surface; 1 of its Cl is bonded to 1 La of the surface. Within the slab 1 La–O bond opened and 2 La–O bonds formed.", "closest_bonds": ["adsorbate Hf (which had bonds to 4 Cl) to surface O (which had bonds to 3 La), 1.99 Å", "adsorbate Hf (which had bonds to 4 Cl) to surface O (which had bonds to 3 La), 2.07 Å"], "energy_from_the_same_zero_eV": -2.82}], "structure": {"about": "In Å, from the slab's nearest atom, with z along the outward normal.", "cell_ang": [[11.786, 0.0, 0.0], [-5.893, 10.207, 0.0], [0.0, 0.0, 31.0]], "adsorbate": ["Hf -0.15 0.11 1.88", "Cl -2.59 0.67 1.48", "Cl 0.25 2.44 2.24", "Cl -0.92 -1.92 2.83", "Cl 2.16 -0.53 2.15"], "nearest_atoms_of_the_slab": ["O 0.00 0.00 0.00", "O -3.99 0.12 -1.25", "La 2.08 -1.04 -0.98", "La -2.00 -1.08 -1.13", "La 0.01 2.48 -1.00", "O 4.01 0.11 -0.48", "La -3.89 2.47 -0.99", "O 2.02 3.53 -0.60", "O -1.94 3.59 -0.45", "O -1.96 -3.27 -0.44", "O 1.97 -3.29 -0.51"]}}, "orbital_levels_from_the_vacuum_eV": {"about": "A thin slab's edges differ from a thick crystal's, and may be those of either face. An empty level within 1.2 eV of the vacuum is left out.", "r²SCAN+rVV10": {"clean_slab_over_the_whole_zone": {"highest_filled": -5.74, "lowest_empty": -1.34}, "free_adsorbate": {"highest_filled": -8.66, "lowest_empty": -2.77}, "clean_slab_on_the_mesh": {"highest_filled": -5.81, "lowest_empty": -1.34}, "with_the_adsorbate_on_the_mesh": {"highest_filled": -6.63, "lowest_empty": -2.73, "shares_of_those_on_the_adsorbate": [0.01, 0.81]}}, "HSE06": {"clean_slab_over_the_whole_zone": {"highest_filled": -6.36}, "free_adsorbate": {"highest_filled": -9.29, "lowest_empty": -2.47}, "clean_slab_on_the_mesh": {"highest_filled": -6.44}, "with_the_adsorbate_on_the_mesh": {"highest_filled": -7.26, "lowest_empty": -2.37, "shares_of_those_on_the_adsorbate": [0.01, 0.82]}}}, "runs_below": "They are those on the slab with its adsorbate, and any that ran out of memory. The references' had like inputs, and are left out with their warnings. The first steps were stopped after six on purpose, which the DFT code can call a failure.", "run_times": ["relaxations with a learned potential, and not DFT (95 atoms): 14 s on one shared H100.", "search for poses with the learned potential PET-MAD-S 1.6.0 and D3 (95 atoms): 1,133 s on 16 vCPUs (AMD EPYC).", "r²SCAN+rVV10 first steps from several poses in the DFT code, 3 runs (95 atoms): 227 to 520 s each on 8 vCPUs (AMD EPYC).", "r²SCAN+rVV10 relaxation, 4 runs (95 atoms): 52 to 160 s each on 8 vCPUs (AMD EPYC).", "r²SCAN+rVV10 forces at displaced structures, for vibrations, in the DFT code (95 atoms): 2,320 s on 8 vCPUs (AMD EPYC).", "r²SCAN+rVV10 single point, 3 runs (95 atoms): 229 to 337 s each on 8 vCPUs (AMD EPYC, Intel Xeon).", "rev-vdW-DF2 and RPBE single points (95 atoms): 74 s on 8 vCPUs (AMD EPYC).", "HSE06 single point (95 atoms): 18 s on one H200.", "ωB97M-V single point (95 atoms): 25 s on one H200."]}